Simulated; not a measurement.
{"formula": "Ca12Ag6Ga", "space_group": "Im-3", "property": "plasma frequency and Fermi velocity", "method": {"name": "r²SCAN", "program": "The DFT code and BoltzTraP2 26.3.1", "known_error": "In our tests on 28 metals, its plasma frequencies missed the measured ones by 13% in the median and were mostly too high, most of all in the magnets Fe and FeSn, at 1.7 and 2.6 times the measured."}, "notes": ["BoltzTraP2 interpolated the bands from 396 irreducible k-points. The sums over the Fermi surface are at 300 K, without spin–orbit coupling. The plasma frequency is Drude's, unscreened. All electrons are taken to have one mean free path λ, which isn't calculated. Correlations that make electrons heavier are left out."], "structure": {"cell": {"a": 10.468}, "sites": [["Ca", "24g", 0, 0.181, 0.2896], ["Ag", "12e", 0.1306, 0, 0.5], ["Ga", "2a", 0, 0, 0]], "relaxed_in": "r²SCAN", "starting_structure": "a calculated one from the Alexandria database"}, "values": {"plasma_frequency_eV": 2.26, "rms_fermi_velocity_1e5_m_per_s": 2.77, "resistivity_times_mean_free_path_1e-16_ohm_m2": 29.3}, "ground_state": {"method": "r²SCAN", "program": "dft", "energy_above_hull_meV_per_atom": 66, "magnetic_order": "none"}, "notes_on_the_results": {"notes": ["On their own k-mesh, these sums have 0.77 states per eV and atom at the Fermi level."]}, "run_times": {"this_property": ["r²SCAN single point with band energies, 7 runs (19 atoms, 5×5×5 k-mesh): from 13 s (bands at 11 k-points) to 2.1 min (bands at 320 k-points) on 16 vCPUs (Intel Xeon), summing to 7.2 min.", "BoltzTraP2, band interpolation and Boltzmann transport, 4 runs (19 atoms): from 3 s (10 bands, 11 irreducible k-points) to 6 s (11 bands, 396 irreducible k-points) on 4 vCPUs (AMD EPYC), summing to 15 s.", "Together these used 1.9 vCPU-hours."]}}